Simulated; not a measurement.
{"series": "Core levels of the products of the adsorption of the compounds SiX4 on Mo(110), with half a layer of O in threefold hollows (2×1)", "what_changes": "the ligands", "about": "These values are gathered from the members' own records, and the series may have further members that aren't given here. A pair of members is compared in the methods that have both. The methods disagree on it if two put it in opposite orders, each by more than any stated margin, and it's otherwise too close to tell if one is within that margin. Signs are counted likewise. A percentage is null where the mean size is within the margin. Agreement between methods doesn't show that they're right.", "quantities": [{"quantity": "Si 2p3/2 binding energy from the Fermi level, in eV", "methods_and_checks": ["Plane-wave PAW DFT in VASP 6.6.1, as the difference of total energies with and without a core hole, corrected on a surface for the hole's periodic images. Each functional takes the same structure, which r²SCAN+rVV10 in our DFT code relaxed, mostly from a learned potential's proposal. Each element's binding energies are tied to one measured line, so the functionals' agreement on their size shows little, and it's their changes between members that test them. The runs have a frozen core, and on our test molecules r²SCAN's 2p shifts of Al, Si, P and S were on average 6 to 7% larger than all-electron PySCF's, by up to 0.6 eV, and some metals' were off by as large a share or more. A small shift whose initial- and final-state parts nearly cancel can be off by a larger one. A member with unlike atoms of an element gives the sort that its note names. Unless the quantity names an element, that atom can be of another element from one member to the next, as the one that binds comes first. Outside metals each face has its own zero, its vacuum level, so a change of binding energy between faces includes that of their potentials, and spectra wouldn't show it as it stands. Members can differ in their site and coverage, and their own records have the known errors."], "members": [{"member": "SiH4", "note": "2p3/2 of Si in SiH3, bonded to 3 H, and to O of the surface; its sort is unchecked against measurements", "r²SCAN": 101.36, "RPBE": 101.35, "PBEsol": 101.22}, {"member": "SiF4", "note": "2p3/2 of Si in F3Si, bonded to 3 F, and to O of the surface; its sort is unchecked against measurements", "r²SCAN": 104.1, "RPBE": 103.92, "PBEsol": 103.78}, {"member": "SiCl4", "note": "2p3/2 of Si in Cl3Si, bonded to 3 Cl, and to O of the surface; its sort is unchecked against measurements", "r²SCAN": 103.42, "RPBE": 103.19, "PBEsol": 103.15}, {"member": "Si(OEt)4", "note": "2p3/2 of Si in C6H15O3Si, bonded to 3 O, and to O of the surface; its sort is unchecked against measurements", "r²SCAN": 102.55, "RPBE": 102.46, "PBEsol": 102.37}], "agreement": {"margin": 0.1, "all methods": {"on_each_member's_sign": {"agree": 4, "disagree": 0}, "on_each_pair's_order": {"agree": 6, "disagree": 0}}, "RPBE against r²SCAN": {"on_each_member's_sign": {"agree": 4, "disagree": 0}, "on_each_pair's_order": {"agree": 6, "disagree": 0}, "mean_difference": -0.128, "mean_absolute_difference_as_percent_of_the_mean_size": 0.1, "mean_absolute_difference_in_changes_between_members_as_percent_of_their_mean_size": 8.3}, "PBEsol against r²SCAN": {"on_each_member's_sign": {"agree": 4, "disagree": 0}, "on_each_pair's_order": {"agree": 6, "disagree": 0}, "mean_difference": -0.227, "mean_absolute_difference_as_percent_of_the_mean_size": 0.2, "mean_absolute_difference_in_changes_between_members_as_percent_of_their_mean_size": 6.9}}}, {"quantity": "shift of the named atom's line from the free molecule's, in eV", "methods_and_checks": ["Plane-wave PAW DFT in VASP 6.6.1, as the difference of total energies with and without a core hole, corrected on a surface for the hole's periodic images. Each functional takes the same structure, which r²SCAN+rVV10 in our DFT code relaxed, mostly from a learned potential's proposal. Each element's binding energies are tied to one measured line, so the functionals' agreement on their size shows little, and it's their changes between members that test them. The runs have a frozen core, and on our test molecules r²SCAN's 2p shifts of Al, Si, P and S were on average 6 to 7% larger than all-electron PySCF's, by up to 0.6 eV, and some metals' were off by as large a share or more. A small shift whose initial- and final-state parts nearly cancel can be off by a larger one. A member with unlike atoms of an element gives the sort that its note names. Unless the quantity names an element, that atom can be of another element from one member to the next, as the one that binds comes first. Outside metals each face has its own zero, its vacuum level, so a change of binding energy between faces includes that of their potentials, and spectra wouldn't show it as it stands. Members can differ in their site and coverage, and their own records have the known errors."], "members": [{"member": "SiH4", "note": "2p3/2 of Si in SiH3, bonded to 3 H, and to O of the surface; counted from free SiH4's Si bonded to 4 H; its sort is unchecked against measurements", "r²SCAN": -0.65, "RPBE": -0.85, "PBEsol": -0.73}, {"member": "SiF4", "note": "2p3/2 of Si in F3Si, bonded to 3 F, and to O of the surface; counted from free SiF4's Si bonded to 4 F; its sort is unchecked against measurements", "r²SCAN": -2.68, "RPBE": -2.72, "PBEsol": -2.66}, {"member": "SiCl4", "note": "2p3/2 of Si in Cl3Si, bonded to 3 Cl, and to O of the surface; counted from free SiCl4's Si bonded to 4 Cl; its sort is unchecked against measurements", "r²SCAN": -1.69, "RPBE": -1.82, "PBEsol": -1.68}, {"member": "Si(OEt)4", "note": "2p3/2 of Si in C6H15O3Si, bonded to 3 O, and to O of the surface; counted from free Si(OEt)4's Si bonded to 4 O; its sort is unchecked against measurements", "r²SCAN": 0.14, "RPBE": 0.06, "PBEsol": 0.17}], "agreement": {"margin": 0.1, "all methods": {"on_each_member's_sign": {"agree": 3, "disagree": 0, "too_close_to_tell": 1}, "on_each_pair's_order": {"agree": 6, "disagree": 0}}, "RPBE against r²SCAN": {"on_each_member's_sign": {"agree": 3, "disagree": 0, "too_close_to_tell": 1}, "on_each_pair's_order": {"agree": 6, "disagree": 0}, "mean_difference": -0.113, "mean_absolute_difference_as_percent_of_the_mean_size": 8.7, "mean_absolute_difference_in_changes_between_members_as_percent_of_their_mean_size": 5.6}, "PBEsol against r²SCAN": {"on_each_member's_sign": {"agree": 4, "disagree": 0}, "on_each_pair's_order": {"agree": 6, "disagree": 0}, "mean_difference": -0.005, "mean_absolute_difference_as_percent_of_the_mean_size": 2.7, "mean_absolute_difference_in_changes_between_members_as_percent_of_their_mean_size": 3.6}}}, {"quantity": "shift from the substrate's own line, of a surface atom that the species has changed, in eV", "methods_and_checks": ["Plane-wave PAW DFT in VASP 6.6.1, as the difference of total energies with and without a core hole, corrected on a surface for the hole's periodic images. Each functional takes the same structure, which r²SCAN+rVV10 in our DFT code relaxed, mostly from a learned potential's proposal. Each element's binding energies are tied to one measured line, so the functionals' agreement on their size shows little, and it's their changes between members that test them. The runs have a frozen core, and on our test molecules r²SCAN's 2p shifts of Al, Si, P and S were on average 6 to 7% larger than all-electron PySCF's, by up to 0.6 eV, and some metals' were off by as large a share or more. A small shift whose initial- and final-state parts nearly cancel can be off by a larger one. A member with unlike atoms of an element gives the sort that its note names. Unless the quantity names an element, that atom can be of another element from one member to the next, as the one that binds comes first. Outside metals each face has its own zero, its vacuum level, so a change of binding energy between faces includes that of their potentials, and spectra wouldn't show it as it stands. Members can differ in their site and coverage, and their own records have the known errors."], "members": [{"member": "SiH4", "note": "3d5/2 of surface Mo bonded to H, 2 O and 10 Mo; its sort is unchecked against measurements", "r²SCAN": 0.28, "RPBE": 0.24, "PBEsol": 0.23}, {"member": "SiF4", "note": "3d5/2 of surface Mo bonded to O and 10 Mo, and to F of the species; its sort is unchecked against measurements", "r²SCAN": 0.16, "RPBE": 0.14, "PBEsol": 0.15}, {"member": "SiCl4", "note": "3d5/2 of surface Mo bonded to O and 10 Mo, and to Cl of the species; its sort is unchecked against measurements", "r²SCAN": 0.21, "RPBE": 0.16, "PBEsol": 0.17}, {"member": "Si(OEt)4", "note": "3d5/2 of surface Mo bonded to O and 10 Mo, and to O of the species; its sort is unchecked against measurements", "r²SCAN": 0.27, "RPBE": 0.23, "PBEsol": 0.23}], "agreement": {"margin": 0.1, "all methods": {"on_each_member's_sign": {"agree": 4, "disagree": 0}, "on_each_pair's_order": {"agree": 0, "disagree": 0, "too_close_to_tell": 6}}, "RPBE against r²SCAN": {"on_each_member's_sign": {"agree": 4, "disagree": 0}, "on_each_pair's_order": {"agree": 0, "disagree": 0, "too_close_to_tell": 6}, "mean_difference": -0.0375, "mean_absolute_difference_as_percent_of_the_mean_size": 16.3, "mean_absolute_difference_in_changes_between_members_as_percent_of_their_mean_size": null}, "PBEsol against r²SCAN": {"on_each_member's_sign": {"agree": 4, "disagree": 0}, "on_each_pair's_order": {"agree": 0, "disagree": 0, "too_close_to_tell": 6}, "mean_difference": -0.035, "mean_absolute_difference_as_percent_of_the_mean_size": 15.2, "mean_absolute_difference_in_changes_between_members_as_percent_of_their_mean_size": null}}}]}